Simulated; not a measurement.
{"property": "core-level binding energies and their shifts (XPS)", "surface": "β-Si₃N₄(0001) with 6.0 NH₂ and 6.0 NH per nm²", "species": "Cl2 (chlorine), adsorbed whole. Its Cl is near enough to the surface's N for a long or partial bond. It accepts 1 hydrogen bond.", "structure_from": "r²SCAN+rVV10 in our DFT code relaxed it, after a search with a learned potential. It's the lowest structure found in which the adsorbate stays whole, and its reactions, which may lead lower, weren't searched for. In that functional it lies at -0.74 eV from the clean slab and the free adsorbate.", "series": ["Core levels after adsorption of the halogens on β-Si₃N₄(0001) with 6.0 NH₂ and 6.0 NH per nm², changing the halogen", "Core levels after adsorption of chlorinating gases on β-Si₃N₄(0001) with 6.0 NH₂ and 6.0 NH per nm², changing the gas", "Core levels after adsorption of Cl2 on NHx-ended nitrides, changing the nitride", "Core levels after adsorption of Cl2 on the metals, nitrides and oxides that meet in selective deposition, changing the surface", "Core levels after adsorption of Cl2 on β-Si₃N₄(0001), changing how the surface is ended"], "slab": "The slab was cut from the bulk crystal, with five atomic planes. Its lowest layers are held at the bulk's places, and their cut bonds are capped with H. Its top was annealed with the learned potential PET-MAD-S 1.6, and r²SCAN+rVV10 then chose among several forms. Here its cell has 45 Si, 69 N, 45 H and 2 Cl in all, on 1.50 nm², which makes 0.67 of the added species per nm². The crystal's own narrow channels run straight through the slab, to its held back.", "definition": "A binding energy is the energy that takes one electron out of that atom's core shell, with the other electrons relaxed and the nuclei held, as in the main line of an X-ray photoelectron spectrum (XPS). It counts from the clean face's vacuum level, with the substrate's own lines held where they are on the clean face, as spectra are aligned in practice. A measured spectrum counts from the sample's Fermi level, and so lies several eV lower, so it's the distances between the lines here, the substrate's included, that compare with one. A shift is this line less the other, so that a positive one is a higher binding energy. Its initial-state part is the change in the depth of the shell's Kohn–Sham level without a hole, and its final-state part is the rest, which is negative where the hole is better screened. Satellites, multiplets and vibrations are left out.", "method": "Plane-wave PAW DFT in VASP 6.6.1, in r²SCAN, HSE06 and PBEsol, all on that one structure, with a cutoff of 450 eV, real-space projectors, Gaussian smearing of 0.05 eV, the Γ point, and the Coulomb kernel cut off across the vacuum. The PAW files are Si_GW, N_GW, H and Cl_GW. Each energy is the difference of two self-consistent total energies, with and without the hole (ΔSCF). The hole is spherical and has no spin, and the rest of the core is frozen. The runs have no spin. The electron leaves the slab. Our own classical correction turns the thin slab, with a hole in every cell, into a thick solid with one hole. It treats the hole as a charge in a layered dielectric (after Komsa and Pasquarello, Phys. Rev. Lett. 110, 095505, 2013), whose permittivity is the slab's own answer to a field in r²SCAN. With a hole the bands' fillings are held, with few or no empty bands, so VASP's warnings of too few bands and of their order are expected. The energy is minimised until a step gains under 3 meV, or for at most 16 steps (twice, if those still gain over 30), in PBEsol from the ground state's orbitals, and then in each other functional from the last one's. That aims at the state which grows out of the ground state, though where the hole pulls an empty level down, electrons can drift into it. Charges are Bader's, from critic2, and count the hole's own. They're only a rough guide to a shift, since a hole makes its atom's basin swell, and the border between two atoms of one element moves easily. So a species' gain of Bader electrons overstates what the hole draws from the slab, most of all where its atom is bonded to the surface. A bond here is a distance within about 0.4 Å of the sum of two covalent radii.", "scale": "The calculation gives only differences, so each functional is made to match one measured line of each element, which no shift depends on: Cl 2p3/2 at 207.39 eV in HCl gas (as given by Beach, 1985); N 1s at 405.52 eV in NH3 gas (as given by Jana and Herbert, 2023); Si 2p3/2 at 107.1 eV in SiH4 gas (our estimate from the 107.3 eV that Ozaki et al., 2016 give for Si 2p, which we take for the doublet's centre).", "known_errors": "Our lab check was on OH, water and small molecules on oxides, half of them on TiO₂. r²SCAN missed 14 measured shifts between two lines of one element in one sample by 0.30 eV on average, or 11% of their mean size (HSE06 by 0.31 eV and PBEsol by 0.29 eV), and by 1.1 at most, and had the right sign in 14 of the 14 of 0.2 eV or more. It missed 4 distances between lines of unlike elements by 0.34 eV on average, or 0.16% (HSE06 by 0.26 eV and PBEsol by 0.53 eV), and by 0.5 at most. That met our own marks. It had no case like this one, with such a species on this sort of substrate, so these values' errors may be larger. On the molecules by which we chose the PAW files, r²SCAN's shifts differed on average from those of all-electron PySCF, whose whole core relaxes, by 0.09 eV for Cl (3%; 7 molecules; 0.03 eV in the final-state part alone), 0.04 eV for N (1%; 8 molecules; 0.02 eV in the final-state part alone) and 0.18 eV for Si (7%; 6 molecules; 0.11 eV in the final-state part alone). In tests on a few insulators and semiconductors, a line moved by 0.03 eV on average and 0.16 at most with the holes twice as far apart, at the same coverage (21 holes, in PBEsol); by 0.03 eV on average and 0.10 at most with a thicker slab (9 holes, in PBEsol); by 0.01 eV on average and 0.08 at most with a finer k-mesh (15 holes, in PBEsol); by 0.03 eV on average and 0.13 at most with a cutoff of 600 eV and exact projectors (9 holes, in r²SCAN). Between our thin slabs of one compound, the distance of the substrate's own lines from each other varies by up to about 0.4 eV (0.7 in SrTiO₃). No shift of a surface species from a free molecule was checked against measurements, and such a one also has the error of the face's vacuum level. The lines are for this coverage, and include the field of the species in the other cells. In three PBEsol tests outside metals, a quarter of the coverage moved a line by 0.14 to 0.37 eV, or 14 to 27% of the species' change to the vacuum level. A line also depends on its structure: bonds 0.02 Å shorter moved one molecule's Hf 4f by 0.22 eV.", "substrate": {"about": "Its own lines are of a hole on one atom near the clean slab's middle, which is only 4 Å under its outermost atoms, moved by their initial-state shifts to the mean of that element's atoms there.", "binding_energy_eV": {"Si 2p3/2": {"r²SCAN": 104.67, "HSE06": 104.68, "PBEsol": 104.55}, "N 1s": {"r²SCAN": 400.42, "HSE06": 400.44, "PBEsol": 400.55}}, "standard_deviation_of_those_atoms'_levels_in_r²SCAN_eV": {"Si": 0.05, "N": 0.1}, "electronic_permittivity_in_the_slab's_middle_in_r²SCAN": 4.1, "change_of_the_vacuum_level_from_the_clean_face's_in_r²SCAN_eV": 0.76}, "lines": [{"line": "Cl 2p3/2", "atom": "Cl1", "which_is": "Cl in Cl2 (which has no bond to the surface), bonded to Cl", "atoms_like_it_with_itself": 1, "bond_lengths_ang": {"Cl": [2.2]}, "height_over_the_clean_face's_outermost_heavy_atom_ang": 2.4, "rerun": "So r²SCAN and HSE06 were run again from r²SCAN's own ground state, which stops sooner, with less of that transfer, and those are the values here. Where a transfer is real, the first value may be the better one. PBEsol's correction for the images takes the new dipole too. At first r²SCAN gave 202.05 eV.", "doubt": "Its energy was slow to settle, probably as electrons drifted into a level that the hole pulls down. So every functional's value may include some or all of that transfer, and a measured line may be split, or lie higher. The hole draws much of an electron from the slab, although its species has no bond to the surface. That state may be weak in a spectrum, whose main line would then lie higher.", "binding_energy_eV": {"r²SCAN": 202.33, "HSE06": 202.4, "PBEsol": 202.33}, "shifts": [{"from": "free Cl2's Cl bonded to Cl", "eV": {"r²SCAN": -5.59, "HSE06": -5.5, "PBEsol": -5.58}, "initial-state_part_in_r²SCAN_eV": -2.96, "final-state_part_in_r²SCAN_eV": -2.63}], "in_r²SCAN": {"bader_charge_without_and_with_the_hole_e": [-0.31, 0.16], "species'_gain_of_bader_electrons_with_the_hole": 0.5, "correction_for_the_hole's_images_already_included_eV": 2.24}}, {"line": "Cl 2p3/2", "atom": "Cl2", "which_is": "Cl in Cl2 (which has no bond to the surface), bonded to Cl", "atoms_like_it_with_itself": 1, "bond_lengths_ang": {"Cl": [2.2]}, "hydrogen_bonds": ["accepted from N, 2.42 Å from the H"], "height_over_the_clean_face's_outermost_heavy_atom_ang": 1.2, "rerun": "So r²SCAN and HSE06 were run again from r²SCAN's own ground state, which stops sooner, with less of that transfer, and those are the values here. Where a transfer is real, the first value may be the better one. PBEsol's correction for the images takes the new dipole too. At first r²SCAN gave 203.10 eV.", "doubt": "Its energy was slow to settle, probably as electrons drifted into a level that the hole pulls down. So every functional's value may include some or all of that transfer, and a measured line may be split, or lie higher. The hole draws much of an electron from the slab, although its species has no bond to the surface. That state may be weak in a spectrum, whose main line would then lie higher.", "binding_energy_eV": {"r²SCAN": 203.59, "HSE06": 203.77, "PBEsol": 203.49}, "shifts": [{"from": "free Cl2's Cl bonded to Cl", "eV": {"r²SCAN": -4.33, "HSE06": -4.12, "PBEsol": -4.41}, "initial-state_part_in_r²SCAN_eV": -1.74, "final-state_part_in_r²SCAN_eV": -2.59}], "in_r²SCAN": {"bader_charge_without_and_with_the_hole_e": [-0.04, 0.28], "species'_gain_of_bader_electrons_with_the_hole": 0.55, "correction_for_the_hole's_images_already_included_eV": 2.1}}], "agreement_of_the_functionals": {"shifts_whose_sign_they_agree_on": 2, "shifts_whose_sign_they_disagree_on": 0, "their_mean_span": "0.19 eV, or 4% of the shifts' mean size"}, "structure": {"about": "In Å, with z along the outward normal. The atoms with lines are numbered, and the rest of the species and the slab's nearest atoms follow.", "cell_ang": [[13.158, 0.0, 0.0], [-6.579, 11.395, 0.0], [0.0, 0.0, 21.0]], "atoms": ["Cl1 0.00 0.00 0.00", "Cl2 -1.61 0.85 -1.25", "N -3.36 1.55 -2.40", "H -0.78 2.09 -3.15", "H -3.72 0.60 -2.54", "H -3.83 1.98 -1.62", "H 1.83 1.05 -1.63", "H -2.24 -0.87 -3.25", "H 0.10 -2.16 -2.23", "H 0.97 2.36 -2.18", "N 1.59 1.61 -2.43", "H -1.39 -2.56 -1.60", "H 0.87 -0.49 -3.23", "N -0.63 2.71 -3.95", "N -3.01 -0.81 -3.92", "N -0.85 -2.43 -2.44"]}, "run_times": ["the ground state of a slab in VASP, in PBEsol and then r²SCAN and then HSE06, with its answer to a field (161 atoms): 1,741 s on 16 vCPUs (AMD EPYC).", "a core hole of a slab in VASP, in PBEsol and then r²SCAN and then HSE06, 2 runs (161 atoms): 1,600 to 2,667 s each on 16 vCPUs (AMD EPYC, Intel Xeon).", "a core hole of a slab in VASP, in r²SCAN and then HSE06, 2 runs (161 atoms): 1,787 to 1,803 s each on 16 vCPUs (AMD EPYC)."]}